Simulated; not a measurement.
{"formula": "FrTl5Cl6", "space_group": "C2/m", "property": "effective masses", "method": {"name": "r²SCAN+rVV10 without spin–orbit coupling or phonons, as the bare bands' conductivity masses, averaged over each edge's carriers at 300 K", "program": "The DFT code and BoltzTraP2 26.3.1", "known_error": "Without spin–orbit coupling, masses in compounds of Tl, Pb, Bi, Po or At can be far off, and in our tests on two lead chalcogenides were about four times the measured ones or more."}, "notes": ["A carrier's mass is the harmonic mean over directions.", "The distance to the next band is the least at one k-point, among the states within 0.1 eV of the edge.", "Spin–orbit coupling on its heavy atoms can change the masses markedly.", "Coordinates of k are in the reciprocal axes of the conventional cell.", "The remaining notes are on the crystal's structure and ground state.", "Nearly all the compounds of Fr from which the hull is built are copies of like elements' compounds, so a missing competing phase is likelier than usual.", "Without spin–orbit coupling, the gap in r²SCAN+rVV10 of a halide of Tl or Pb is typically about 10% too narrow.", "With spin–orbit coupling a gap in r²SCAN+rVV10 is usually too narrow, so it needn't be nearer the real one than the gap without."], "values": {"electron_mass_mₑ": 0.64, "electron_masses_by_direction_mₑ": {"at 9° from c": 0.54, "at 9° from the normal to the bc plane": 0.68, "along b": 0.71}, "electron_density_of_states_mass_mₑ": 0.67, "effective_density_of_conduction_states_at_300_K_per_cm3": 1.4e+19, "conduction_bottom_at": "zone-boundary point k = (0, 1, 0)", "distance_to_the_next_conduction_band_eV": 0.48, "hole_mass_mₑ": 1.1, "hole_masses_by_direction_mₑ": {"along [101]": 0.62, "along b": 1.5, "along [10−1]": 1.8}, "hole_density_of_states_mass_mₑ": 1.3, "effective_density_of_valence_states_at_300_K_per_cm3": 3.8e+19, "valence_top_at": "Γ", "distance_to_the_next_valence_band_eV": 0.35}, "structure": {"cell": {"a": 7.991, "b": 13.437, "c": 7.96, "beta": 108.52}, "sites": [["Fr", "2a", 0, 0, 0], ["Tl", "2d", 0, 0.5, 0.5], ["Tl", "4g", 0, 0.3291, 0], ["Tl", "4h", 0, 0.1586, 0.5], ["Cl", "4i", 0.2854, 0, 0.764], ["Cl", "8j", 0.2298, 0.3219, 0.7294]], "relaxed_in": "r²SCAN+rVV10", "starting_structure": "a guess, made by putting other elements into another crystal's structure, with its cell estimated from like compounds, by learned potentials and a fit to DFT's volumes"}, "ground_state": {"method": "r²SCAN+rVV10", "program": "dft", "energy_above_hull_meV_per_atom": 46, "magnetic_order": "none"}, "run_times": {"this_property": ["r²SCAN+rVV10 single point with band energies, 6 runs (12 atoms, 3×3×3 k-mesh): from 16 s (bands at 45 k-points) to 61 s (bands at 320 k-points) on 16 vCPUs (Intel Xeon), summing to 4.1 min.", "BoltzTraP2, band interpolation and Boltzmann transport (12 atoms, 3 bands, 587 irreducible k-points): 21 s on 4 vCPUs (AMD EPYC).", "Together these used 68 vCPU-minutes."]}}